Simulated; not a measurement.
{"formula": "TmOI", "space_group": "P4/nmm", "property": "point defect", "of": {"defect": "interstitial O"}, "method": {"name": "HSE06 supercell at one k-point, with the atoms held where r²SCAN+rVV10 left them after a search in PBEsol, and corrected for its size", "program": "VASP 6.6.1, with our DFT code for the band gap and the permittivities, and pydefect 0.10.1 for the correction", "known_error": "This sort of defect wasn't checked systematically, but donors' levels deeper than 0.1 eV were 0.3 eV from measured ones on average, and anion vacancies' 0.5 eV; it binds localised holes less deeply than our study in r²SCAN, by up to 2 eV in the widest gaps."}, "notes": ["Charges from 0 to −2 were calculated, in a supercell of 48 atoms whose images lie 10.9 Å apart. There, at one mean-value k-point, away from Γ, VASP relaxed nine defect structures with PBEsol, and then, with r²SCAN+rVV10, the best at each charge that the defect held. A relaxation stops, often at its first step in the second functional, once it is predicted to gain under 4 meV more in the first or 8 meV in the second, and that gain is counted. One that runs out of steps may have up to 50 meV left. The size correction (after Kumagai and Oba) uses a static permittivity of 5.8 to 15.6 by axis.", "Only its likeliest places were calculated, so a lower one may have been missed. Only the nearest neighbours are listed, so longer bonds may be left out.", "The remaining notes are on the crystal's structure and ground state.", "Tm is calculated as trivalent, with its 4f electrons held in the core, so their moment and levels are left out. Its PAW file is pslibrary's, regenerated with an added f projector that was set by agreement with VASP.", "Tm's empty 4f level may really lie below the conduction band, and narrow the gap.", "The gap in r²SCAN+rVV10 is usually too narrow, unless a real 4f level lies inside it.", "With spin–orbit coupling a gap in r²SCAN+rVV10 is usually too narrow, so it needn't be nearer the real one than the gap without.", "The ground state's values with spin–orbit coupling are our DFT code's without it, plus the changes that VASP finds in r²SCAN, since our DFT code can't add it with our PAW files that hold 4f electrons in the core."], "caution": "Some of these results are doubtful; see the notes after them.", "values": {"host_band_gap_eV": 4.27, "stable_charges": [0, -2], "further_charges_may_be_stable": true, "transition_levels": [{"charges": "0/-2", "above_valence_band_eV": 2.58, "below_conduction_band_eV": 1.69}]}, "structure": {"origin_choice": 2, "cell": {"a": 3.85, "c": 9.156}, "sites": [["Tm", "2c", 0.25, 0.25, 0.1155], ["O", "2a", 0.75, 0.25, 0], ["I", "2c", 0.25, 0.25, 0.6786]], "relaxed_in": "r²SCAN+rVV10", "starting_structure": "a measured one from the Crystallography Open Database"}, "ground_state": {"method": "r²SCAN+rVV10", "program": "our DFT code", "energy_above_hull_meV_per_atom": 0, "magnetic_order_without_4f_moments": "none"}, "notes_on_the_results": {"notes": ["VASP then ran HSE06 on four of the defect's structures and on the perfect cell, with the atoms held. Those are the states that were stable in r²SCAN or might become so, and the hybrid hasn't tested any other charge. The valence-band top is the perfect cell's highest level, moved by r²SCAN's step from its k-point to the true top, and the gap of 4.3 eV is HSE06's by our DFT code. These values leave out spin–orbit coupling, which narrows the ground state's gap by 0.22 eV. The 4f electrons of Tm are held in the core, so any band edge, level or trapping that they would bring is left out.", "As the Fermi level rises through the gap, the defect's charge goes from 0 to −2. (0/−2) lies 2.58 eV above the valence-band top and 1.69 eV below the conduction-band bottom. It takes more than one electron at once, but there the charge −1 lies 0.00 eV higher, so near that a negative U isn't shown. No positive state was found to be stable in the gap.", "Counting from the valence-band top, the study from r²SCAN+rVV10's energies, in the same gap, has (0/−1) unsettled at 2.24 eV; (−1/−2) at 2.90 eV. That study's energy at a charge of −1 isn't plain r²SCAN's, whose self-interaction tends to spread a carrier. The trapped hole's energy is taken from its orbital, as calculated in the same structure without that carrier.", "At a charge of −2, it has 2 Tm at 2.01 Å, and 2 I atoms have moved 0.8 to 0.9 Å away from it. At a charge of 0, it has 1 I at 1.99 Å and 2 Tm at 2.33 Å.", "With self-interaction taken out, the study in r²SCAN traps a hole 2.90 eV from the valence-band top, at a charge of −1. Methods can differ by half an eV or more on such a carrier, even on one structure.", "No run was made at a positive charge, since the search stops where PBEsol shows no level of the defect's own for more holes, so such a state isn't ruled out.", "HSE06 often makes so wide a gap too narrow, by a few tenths of an eV or, in the widest, by over 2 eV, so levels may lie further from one edge or both than is given, and one just inside the true gap may be missed.", "The remaining notes are on the crystal's structure and ground state.", "Learned potentials relaxed some other structures of this formula and put them higher, and DFT didn't calculate them, so one may still be lower.", "The ground state's band edges weren't searched for again with spin–orbit coupling, so its gap with that may be too wide."]}, "run_times": {"this_property": ["Our DFT code, r²SCAN single point, 2 runs (6 atoms): 8 s (294 k-points) and 10 s (72 k-points) on 4 vCPUs (Intel Xeon).", "Our DFT code, r²SCAN single point with band energies, 3 runs (6 atoms): from 6 s (72 k-points, bands at 13 k-points) to 8 s (72 k-points, bands at 65 k-points) on 4 vCPUs (Intel Xeon), summing to 20 s.", "Our DFT code, HSE06 single point with band energies (6 atoms, 36 k-points, bands at 1 k-point): 10 s on 16 vCPUs (AMD EPYC).", "Our DFT code, r²SCAN DFPT Γ-point phonons, permittivity and Born charges with their ground state (6 atoms, 72 k-points, 480-point k-mesh for the field's response in a reduced basis, 1,536-point k-mesh for the sum of the electric susceptibility): 11 min on 4 vCPUs (Intel Xeon).", "pydefect, finite-size charge corrections, 15 runs: 1 to 4 s each on 4 vCPUs, summing to 36 s.", "Its runs, timed or not, include those on the perfect crystal, and the semilocal search for the defect's structures."]}}